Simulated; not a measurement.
{"formula": "CsHoCdTe3", "space_group": "Cmcm", "property": "refractive index and optical absorption", "method": {"name": "r²SCAN+rVV10 by independent particles, moved to HSE06's gap, without excitons, local fields, phonons or spin–orbit coupling", "program": "our DFT code"}, "notes": ["If p, d or f levels of Te form a band edge, spin–orbit coupling mixes them, which can brighten a weak or forbidden transition, though not one that parity forbids, and can shrink the spread between polarisations. The 4f electrons of Ho are held in the core, so every transition from or to them is missing, and the real crystal can absorb light below these onsets.", "The onsets share the error of HSE06's gap. In our tests on six semiconductors with 4f electrons in the core, HSE06's gap was narrower than the measured one, mostly an edge of absorption, by 0.35 eV on average and by up to 0.6.", "The remaining notes are on the crystal's structure and ground state.", "Ho is calculated as trivalent, with its 4f electrons held in the core, so their moment and levels are left out. Its PAW file is pslibrary's, regenerated with an added f projector that was set by agreement with VASP.", "The gap in r²SCAN+rVV10 is typically 20 to 30% too narrow, by our tests.", "With spin–orbit coupling a gap in r²SCAN+rVV10 is usually too narrow, so it needn't be nearer the real one than the gap without.", "The ground state's values with spin–orbit coupling are our DFT code's without it, plus the changes that VASP finds in r²SCAN, since our DFT code can't add it with our PAW files that hold 4f electrons in the core."], "caution": "Some of these results are doubtful; see the notes after them.", "structure": {"cell": {"a": 4.476, "b": 16.729, "c": 11.731}, "sites": [["Cs", "4c", 0, 0.2512, 0.25], ["Ho", "4a", 0, 0, 0], ["Cd", "4c", 0, 0.5414, 0.25], ["Te", "4c", 0, 0.936, 0.25], ["Te", "8f", 0, 0.3758, 0.5442]], "relaxed_in": "r²SCAN+rVV10", "starting_structure": "a measured one from the Crystallography Open Database"}, "values": {"refractive_index_at_long_wavelengths": 2.53, "electronic_permittivity": 6.42, "refractive_index_at_589_nm": 2.8, "refractive_index_at_589_nm_by_polarisation": {"along a": 2.89, "along b": 2.63, "along c": 2.88}, "birefringence_at_long_wavelengths": 0.17, "birefringence_at_589_nm": 0.258, "abbe_number": null, "onset_of_direct_absorption_at_1_per_μm_eV": 2.35, "onset_above_band_gap_eV": 0.15, "onset_of_direct_absorption_at_10_per_μm_eV": 2.96, "direct_absorption_at_589_nm_per_μm": 0, "efficiency_of_an_ideal_solar_cell_0.5_μm_thick_by_direct_absorption_percent": 13.6}, "ground_state": {"method": "r²SCAN+rVV10", "program": "our DFT code", "energy_above_hull_meV_per_atom": 0, "magnetic_order_without_4f_moments": "none"}, "notes_on_the_results": {"notes": ["Every transition is moved up by 0.37 eV, which makes the least direct gap 2.26 eV, as in HSE06. The band gap in HSE06 is 2.19 eV, and without phonons nothing is absorbed between the two.", "The transition across r²SCAN+rVV10's least direct gap, at Γ, is weak: its Kane energy 2|p|²/m is 0.04 eV, as a mean over polarisations (0.12 along a, 0.00 along b and 0.00 along c). The first transition at that point whose mean Kane energy is 1 eV or more lies 0.32 eV higher.", "Some polarisation reaches 1 per μm at 2.31 eV, and at 2.92 eV all of them do, a spread of 0.60 eV. By axis, it is first reached at 2.31 eV along a, 2.58 eV along b and 2.92 eV along c.", "Up to 9 eV, the mean ε₂, smoothed, has peaks of 10 at 3.8 eV, 9.5 at 4.5 eV and 8.8 at 6.2 eV.", "The mean index rises by 0.2826 from 656 to 486 nm, for an Abbe number of 6.4, which doesn't count, since the crystal absorbs at or near those wavelengths.", "Sunlight (AM1.5G) offers 10.8 mA/cm² above the band gap of 2.19 eV, of which a film 500 nm thick on a mirror, with no reflection at its front, absorbs 7.8 by direct transitions. With only the radiative loss of a perfect absorber with that gap, a film's efficiency would be 13.6%.", "Spin–orbit coupling, which is left out, narrows the least direct gap by an estimated 0.25 eV, and may move the onsets by as much. The absorption at 589 nm could then be much stronger.", "The remaining notes are on the crystal's structure and ground state.", "The ground state's band edges weren't searched for again with spin–orbit coupling, so its gap with that may be too wide."], "on_the_method": {"known_error": "We have no test with 4f electrons held in the core, and in our tests on 54 other crystals with direct gaps over 1.2 eV, it missed the refractive index measured below the gap by 3% on average."}}, "run_times": {"this_property": ["Our DFT code, HSE06 single point with band energies (12 atoms, 24 k-points, bands at 3 k-points): 3.0 min on 16 vCPUs (AMD EPYC).", "Our DFT code, r²SCAN+rVV10 single point with independent-particle optics, 2 runs (12 atoms, 40 k-points): 41 s (1 k-point for the optics, 36 empty bands) and 9.0 min (85 empty bands) on 4 vCPUs (AMD EPYC).", "Together these used 87 vCPU-minutes."]}}